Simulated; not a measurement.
{"formula": "Cs3PdH5", "space_group": "P4/mbm", "property": "Seebeck coefficient against doping and temperature", "of": {"carriers": "holes"}, "method": {"name": "Boltzmann equation at a constant relaxation time, on HSE06's bands with spin–orbit coupling, as our own script fitted them to its levels and r²SCAN's", "program": "The DFT code and BoltzTraP2 26.3.1", "known_error": "In our only tests with gaps over 1 eV in r²SCAN, on three oxides and TiCoSb, whose gaps reach 2.2 eV, it fell short of all 14 measured coefficients, typically by a third. Our checks add no k-points between the lines that a note describes, so a value can occasionally be off by several times what they show, above all where many bands cross near an edge, as in a supercell."}, "notes": ["Each mass is that of one parabolic band with as many holes and the same conductivity or Seebeck coefficient.", "The values without an axis are for grains of all orientations side by side.", "While one sign of carrier conducts, the coefficient depends on how the relaxation time changes with energy, and not on its length. The second set of values has scattering in proportion to the density of states, which in doped crystals missed measurements by more, nearly always falling short, and sometimes had the wrong sign.", "The highest power factor is sought among the dopings of 10¹⁷ to 10²¹ per cm³ that give the coefficient the carriers' own sign, and leave the Fermi level within 0.5 eV of the gap.", "Doping only moves the Fermi level in the static crystal's bands, which is crude at 10²¹ per cm³. Phonon drag and polarons are left out, and whether the crystal can be so doped or so heated isn't calculated.", "The remaining notes are on the crystal's structure and ground state.", "The gap in r²SCAN is typically 20 to 30% too narrow, by our tests."], "values": {"net_doping_per_cm3": [1e+18, 1e+19, 1e+20, 1e+21], "seebeck_coefficient_microvolt_per_K": {"300 K": [456, 262, 97, 31], "600 K": [547, 350, 167, 60], "900 K": [606, 408, 219, 84]}, "seebeck_coefficient_with_scattering_by_density_of_states_microvolt_per_K": {"300 K": [409, 217, 62, null], "600 K": [493, 297, 115, 15], "900 K": [543, 346, 157, 29]}, "seebeck_coefficient_by_axis_microvolt_per_K": {"a": {"300 K": [457, 263, 98, 33], "600 K": [549, 352, 169, 63], "900 K": [608, 411, 222, null]}, "c": {"300 K": [453, 259, 95, 25], "600 K": [543, 346, 162, 51], "900 K": [598, 401, 212, 78]}}, "conductivity_over_relaxation_time_1e18_per_ohm_m_s": {"300 K": [0.036, 0.36, 3.4, 24], "600 K": [0.034, 0.34, 3.2, 23], "900 K": [0.031, 0.31, 3.0, 23]}, "conductivity_over_relaxation_time_by_axis_1e18_per_ohm_m_s": {"a": {"300 K": [0.037, 0.37, 3.5, 26], "600 K": [0.035, 0.35, 3.3, 26], "900 K": [0.032, 0.32, 3.1, 25]}, "c": {"300 K": [0.035, 0.35, 3.2, 20], "600 K": [0.032, 0.31, 3.0, 19], "900 K": [0.028, 0.28, 2.7, 18]}}, "fermi_level_below_the_valence_band_top_eV": {"300 K": [-0.07, -0.01, 0.1, 0.38], "600 K": [-0.2, -0.08, 0.07, 0.37], "900 K": [-0.35, -0.17, 0.03, 0.35]}, "conductivity_mass_in_electron_masses": {"300 K": [0.77, 0.78, 0.82, 1.2], "600 K": [0.83, 0.84, 0.88, 1.2], "900 K": [0.91, 0.91, 0.95, 1.2]}, "seebeck_mass_in_electron_masses": {"300 K": [0.75, 0.75, 0.75, 1.0], "600 K": [0.76, 0.76, 0.77, 1.0], "900 K": [0.79, 0.8, 0.81, 0.98]}, "highest_power_factor_over_relaxation_time_1e10_W_per_m_K2_s": {"300 K": 3.5, "600 K": 9.2, "900 K": 17}, "doping_at_that_power_factor_per_cm3": {"300 K": 5e+19, "600 K": 2e+20, "900 K": 4e+20}, "seebeck_coefficient_at_that_power_factor_microvolt_per_K": {"300 K": 137, "600 K": 139, "900 K": 123}, "gap_of_these_bands_eV": 3.17}, "structure": {"cell": {"a": 8.14, "c": 6.316}, "sites": [["Cs", "2a", 0, 0, 0], ["Cs", "4h", 0.1838, 0.6838, 0.5], ["Pd", "2d", 0, 0.5, 0], ["H", "2b", 0, 0, 0.5], ["H", "8k", 0.3974, 0.8974, 0.1823]], "relaxed_in": "r²SCAN", "starting_structure": "a calculated one from the Materials Project"}, "ground_state": {"method": "r²SCAN", "program": "dft", "energy_above_hull_meV_per_atom": 0, "magnetic_order": "none"}, "notes_on_the_results": {"notes": ["The bands are r²SCAN's, corrected by a fit to HSE06's own levels at 48 k-points. Near the edges the fit misses a point that is left out of it by about 8 meV, on average.", "The bands have a gap of 3.17 eV, against a gap of 2.54 eV in r²SCAN with spin–orbit coupling.", "Within 0.3 eV of their top, the valence bands have maxima at Z (one valley). Valleys with a barrier of under 15 meV between them count as one. Where two bands cross, the interpolation can make the crossing look like a valley.", "The sums count the calculated bands' states within 1.2 eV of the band edges, with BoltzTraP2's limit on the Fermi function's argument (fd._FD_XMAX) set to 60. For the second set, our script finds the mean squared velocity at each energy in bins of 0.005 meV, on up to eight randomly shifted k-meshes.", "BoltzTraP2 interpolated the bands from 237 k-points that symmetry leaves distinct, and misses further points near the edges by about 2 meV. The crystal's lattice planes lie up to 8.1 Å apart, so each k-point near a band edge was put on a line of 16 across the zone, at right angles to those planes. As a check, the sums were repeated with lines of half as many, with other random shifts. That changes the given tables of Seebeck coefficients and conductivities by 4% or less, with a coefficient's size taken as at least 86 μV/K and at most 500. Any that it changes by over 5%, or doesn't give, is null, as is an axis's coefficient wherever its conductivity is. So is any mass or power factor that rests on one, or itself changes by over 10%, or whose best doping isn't settled."]}, "run_times": {"this_property": ["r²SCAN+SOC single point with band energies, 5 runs (18 atoms, 24 k-points): from 12 s (bands at 5 k-points) to 76 s (bands at 81 k-points) on 16 vCPUs (Intel Xeon), summing to 2.5 min.", "Gaussian-process model of a hybrid's correction to the bands, 3 runs: 1 s each on 4 vCPUs (AMD EPYC), summing to 3 s.", "HSE06+SOC single point with band energies, 2 runs (18 atoms, 8 k-points, light settings): 3.7 min (bands at 24 k-points) and 3.7 min (bands at 19 k-points) on 16 vCPUs (Intel Xeon).", "r²SCAN+SOC single point with band energies, 2 runs (18 atoms, 24 k-points): 81 s (bands at 77 k-points) and 82 s (bands at 76 k-points) on 16 vCPUs (Intel Xeon).", "BoltzTraP2, band interpolation and Boltzmann transport, 2 runs (18 atoms, 10 bands): 9 s (109 irreducible k-points) and 11 s (237 irreducible k-points) on 4 vCPUs (AMD EPYC).", "BoltzTraP2, band interpolation and search for valleys (18 atoms, 10 bands, 90 irreducible k-points): 2 s on 4 vCPUs (AMD EPYC).", "Together these used 3.4 vCPU-hours."]}}